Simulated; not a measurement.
{"formula": "HfTa2Si", "space_group": "Cmcm", "property": "orbital make-up of the electronic states", "method": {"name": "r²SCAN, with Löwdin's projections of the states", "program": "our DFT code", "known_error": "In our tests on 61 crystals, our DFT code and VASP agreed within 0.05 eV on a centre and 1 point on a share nine times in ten, but another choice of orbitals often changes a share by 10 to 60% of itself, and typically moves a centre by 0.1 eV, or by 0.3 for an early metal's d and 0.7 for a metal's p."}, "notes": ["Our DFT code projects the states on free atoms' orbitals, made orthogonal by Löwdin's method, and our own script averages over energy, so counts and shares are approximate.", "A shell's centre is the mean energy of the middle 80% of its filled states, over all its element's atoms, and its marks are the means around their 10% and 90% points. Its count includes its share of the bonds, so a formally empty shell has one too.", "Energies are from the Fermi level, and states are counted down to −17 eV. A shell may have gaps between its marks, so its centre is a mean and needn't be a level. Weight in a distant band can pull a mark far out, and the centre too.", "Densities of states are of both spins, and are converged to about 5%, except beside narrow peaks and in dips. Those at the Fermi level are averaged over about 0.1 eV, so beside a steep edge they take in its tail.", "The rest of the states lies in shells that aren't named, such as most elements' outer s, or in no orbital, as between the atoms. Most metals' empty p shells aren't projected on, so their neighbours' counts and shares take in part of that weight.", "These states are calculated without spin–orbit coupling, which would split Hf 5d and Ta 5d."], "values": {"filled_shells": {"Hf 5d": {"electrons_per_atom": 3.1, "centre_eV": -1.86, "lower_mark_eV": -5.2, "upper_mark_eV": -0.5}, "Ta 5d": {"electrons_per_atom": 4.0, "centre_eV": -2.0, "lower_mark_eV": -5.0, "upper_mark_eV": -0.5}, "Si 3p": {"electrons_per_atom": 3.0, "centre_eV": -3.5, "lower_mark_eV": -5.5, "upper_mark_eV": -1.2}}, "states_at_the_fermi_level_per_eV_per_atom": 0.54, "mean_states_per_eV_per_atom_in_ranges_from_the_fermi_level": {"−1.5 to 0 eV": 0.97, "−0.3 to 0 eV": 0.45, "0 to 0.3 eV": 0.57, "0 to 1.5 eV": 0.53}, "shares_at_the_fermi_level_percent": {"Ta 5d": 67, "Hf 5d": 22, "Si 3p": 3, "the rest": 8}, "states_at_the_fermi_level_per_eV_per_atom_of_its_element": {"Hf 5d": 0.47, "Ta 5d": 0.73, "Si 3p": 0.075}}, "structure": {"cell": {"a": 3.576, "b": 9.944, "c": 8.037}, "sites": [["Hf", "4c", 0, 0.0505, 0.25], ["Ta", "8f", 0, 0.3575, 0.0476], ["Si", "4c", 0, 0.7627, 0.25]], "relaxed_in": "r²SCAN", "starting_structure": "a calculated one from the Alexandria database"}, "ground_state": {"method": "r²SCAN", "program": "our DFT code", "energy_above_hull_meV_per_atom": 55, "magnetic_order": "none"}, "notes_on_the_results": {"notes": ["Within 1.5 eV of the Fermi level the density of states, per eV and atom and averaged over about 0.1 eV, is highest (1.52) at −1.10 eV. It stays above half of that from −2.48 to −0.38 eV, which reaches beyond those 1.5 eV. Within 1.5 eV of the Fermi level it is lowest (0.41) at +0.70 eV."]}, "run_times": {"this_property": ["Our DFT code, r²SCAN single point with density of states (8 atoms, 605 k-points, 3,200-point k-mesh for the density of states): 31 s on 16 vCPUs (AMD EPYC)."]}}